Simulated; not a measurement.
{"material": "LiCu2Sn", "space_group": "P6_3/mmc (194)", "method": "Plane-wave PAW DFT in our DFT code, on a perfect, fully ordered crystal, which may really be disordered, or stable only at another pressure or temperature. The main method, r²SCAN, relaxed it at 0 K within its space group, and searched its primitive cell for a lower electronic or magnetic state. Its Fermi surface is in r²SCAN, PBEsol, LAK (the meta-GGA of Lebeda, Aschebrock and Kümmel), HSE06 and r²SCAN with spin–orbit coupling, all from that structure and any moments, with no further search. Spin–orbit coupling is left out unless it's named. The interpolated bands were cut into sheets at a row of energies, for a thermal mean at 295 K, and Chambers's formula was summed over the electrons' semiclassical orbits on them, without magnetic breakdown. Except in any section on phonons, the scattering isn't calculated. Every state is assumed to have either the same mean free path λ or the same relaxation time, whose size then cancels from the weak-field Hall coefficient. In r²SCAN with spin–orbit coupling the sheets are the program's coarser ones, since the run with the usual ones failed. The Hall tensors for assumed scattering in r²SCAN with spin–orbit coupling, at 295 K, and any bands' parts of them, come instead from further runs, in which our own code summed the weak-field limit of Chambers's formula over the sheets' triangles, with no orbits. Those sheets were cut at the usual accuracy, though in r²SCAN with spin–orbit coupling without the program's optional refinement.", "definitions": "The Hall tensor R is that of E = (R B) × J, and is negative for electrons. Its mean is a third of its trace. The Hall density is 1/|eR|, from that mean, and counts the carriers only for a single round pocket. ρλ is the resistivity times an equal path, and its mean is that of the mean conductivity. The Hall mobility is the size of the mean R over the mean resistivity, so in an anisotropic metal it mixes directions. It's left out where the anisotropy is extreme, or puts it above the mobility for every choice of axes. The ballistic conductance is per area of the named plane. x lies along a, y in the plane of a and b, and z at right angles to both.", "tests": "Our tests, as shares of a Hall tensor's largest component (or of 0.5e-10 m³/C, if that is more), for assumed scattering: in the main method, finer meshes and sheets moved about 4,000 metals' tensors at 0 K by a median 0.3%, about one in 100 by over 10%, and the worst by 56%. Our own sum over the triangles stands in for the orbits where the usual sheets failed, where ρλ differs over tenfold between directions, or where the tensors at 0 and 295 K lie very far apart. In PBEsol, VASP with BoltzTraP2 repeated 131 cells of up to 8 atoms within a median 2.5% for equal paths and 5% for equal times, though a tenth were over about 20% off, and the worst 73%. The finer settings moved the mean transverse magnetoresistance at 100 T nm by a median 0.3% of itself and up to 20%, where it's over 0.001%. HSE06's k-mesh is twice as coarse as the others', and neither it nor the phonons' meshes were tested.", "lab_check": "Our Hall coefficients missed their lab check, which was fixed beforehand for equal paths. In 15 nonmagnetic compounds at room temperature, two of them silicides and none an aluminide, the main method's differed from the measured ones by a median 59%, with one sign wrong, and 5 of 14 elements' signs were wrong too. For equal times the compounds' differed by 57%, with no sign wrong. With the phonons' own scattering they differed by 39%, with no sign wrong, in the 14 that gave a value. Most of the measurements are of films or were read off figures, and three doubtful ones were left out. Other studies of three of our worst misses, which we looked for only afterwards, differ from those used by up to tenfold and lie nearer to ours, so these figures may overstate our errors up to twofold.", "with_the_phonons'_scattering": "Its phonons weren't calculated, so its stability is unchecked too.", "Hall_coefficient_at_295_K_for_assumed_scattering_1e-10_m3_C": {"r²SCAN": {"equal_mean_free_paths": {"field along a": 2.12, "field along c": 3.21, "mean": 2.48}, "equal_relaxation_times": {"field along a": 1.59, "field along c": 4.3, "mean": 2.49}}, "PBEsol": {"equal_mean_free_paths": {"field along a": 2.18, "field along c": 3.02, "mean": 2.46}, "equal_relaxation_times": {"field along a": 1.63, "field along c": 4.11, "mean": 2.46}}, "LAK": {"equal_mean_free_paths": {"field along a": 2.07, "field along c": 3.35, "mean": 2.49}, "equal_relaxation_times": {"field along a": 1.56, "field along c": 4.36, "mean": 2.49}}, "HSE06": {"equal_mean_free_paths": {"field along a": 2.3, "field along c": 2.8, "mean": 2.46}, "equal_relaxation_times": {"field along a": 1.94, "field along c": 3.63, "mean": 2.51}}, "r²SCAN with spin–orbit coupling": {"equal_mean_free_paths": {"field along a": 2.1, "field along c": 3.23, "mean": 2.47}, "equal_relaxation_times": {"field along a": 1.58, "field along c": 4.24, "mean": 2.46}}}, "its_mean_for_equal_paths": {"sign": "All 5 methods with a value have it positive, though they share that assumption.", "range_across_methods_1e-10_m3_C": 0.03, "as_percent_of_their_mean_size": 1.2}, "from_that_mean": {"r²SCAN": {"sign": "as of holes", "Hall_density_1e22_per_cm3": 2.51, "Hall_density_per_atom": 0.377, "Hall_mobility_for_each_nm_of_path_cm2_V_s": 1.85}, "PBEsol": {"sign": "as of holes", "Hall_density_1e22_per_cm3": 2.53, "Hall_density_per_atom": 0.38, "Hall_mobility_for_each_nm_of_path_cm2_V_s": 1.85}, "LAK": {"sign": "as of holes", "Hall_density_1e22_per_cm3": 2.5, "Hall_density_per_atom": 0.375, "Hall_mobility_for_each_nm_of_path_cm2_V_s": 1.86}, "HSE06": {"sign": "as of holes", "Hall_density_1e22_per_cm3": 2.53, "Hall_density_per_atom": 0.38, "Hall_mobility_for_each_nm_of_path_cm2_V_s": 1.84}, "r²SCAN with spin–orbit coupling": {"sign": "as of holes", "Hall_density_1e22_per_cm3": 2.52, "Hall_density_per_atom": 0.378, "Hall_mobility_for_each_nm_of_path_cm2_V_s": 1.83}}, "by_band_in_r²SCAN_for_equal_paths": {"about": "The bands near the Fermi level, upwards in energy, but for those with next to no part. Two that a screw axis sticks together on a face of the zone count as one.", "bands": [{"percent_of_the_conductivity": 4.6, "part_of_the_mean_Hall_coefficient_1e-10_m3_C": 0.515}, {"percent_of_the_conductivity": 28.4, "part_of_the_mean_Hall_coefficient_1e-10_m3_C": 1.33}, {"percent_of_the_conductivity": 67.0, "part_of_the_mean_Hall_coefficient_1e-10_m3_C": 0.634}]}, "magnetoresistance": {"about": "The rise of the resistivity in a field, in % and to no finer than 0.001, for equal paths. It depends only on the field times the path. A mean is over fields and currents along x, y and z. These values have no lab check.", "transverse_mean": {"r²SCAN": {"100 T nm": 1.2, "1000 T nm": 23.0}, "PBEsol": {"100 T nm": 1.2, "1000 T nm": 24.0}, "LAK": {"100 T nm": 1.3, "1000 T nm": 23.0}, "HSE06": {"100 T nm": 1.2, "1000 T nm": 24.0}, "r²SCAN with spin–orbit coupling": {"100 T nm": 1.5, "1000 T nm": 29.0}}, "longitudinal_mean": {"r²SCAN": {"100 T nm": 0.37, "1000 T nm": 6.6}, "PBEsol": {"100 T nm": 0.35, "1000 T nm": 6.6}, "LAK": {"100 T nm": 0.4, "1000 T nm": 6.7}, "HSE06": {"100 T nm": 0.33, "1000 T nm": 6.4}, "r²SCAN with spin–orbit coupling": {"100 T nm": 0.32, "1000 T nm": 5.7}}, "in_r²SCAN_at_100_T_nm": {"field along x": {"current along x": 0.48, "current along y": 1.0, "current along z": 2.4}, "field along y": {"current along x": 1.0, "current along y": 0.5, "current along z": 2.4}, "field along z": {"current along x": 0.28, "current along y": 0.28, "current along z": 0.12}}}, "Fermi_surface": {"r²SCAN": {"rho_lambda_1e-16_ohm_m2": {"along a": 14.0, "along c": 12.3, "mean": 13.4}, "mean_speed_1e5_m_s": 10.3, "ballistic_conductance_1e15_S_m2": {"(0001)": 0.597, "(10-10)": 0.538, "(11-20)": 0.538, "(10-11)": 0.557}}, "PBEsol": {"rho_lambda_1e-16_ohm_m2": {"along a": 13.7, "along c": 12.6, "mean": 13.4}, "mean_speed_1e5_m_s": 9.9, "ballistic_conductance_1e15_S_m2": {"(0001)": 0.588, "(10-10)": 0.544, "(11-20)": 0.544, "(10-11)": 0.561}}, "LAK": {"rho_lambda_1e-16_ohm_m2": {"along a": 14.1, "along c": 12.1, "mean": 13.4}, "mean_speed_1e5_m_s": 10.4, "ballistic_conductance_1e15_S_m2": {"(0001)": 0.605, "(10-10)": 0.536, "(11-20)": 0.535, "(10-11)": 0.556}}, "HSE06": {"rho_lambda_1e-16_ohm_m2": {"along a": 13.5, "along c": 13.1, "mean": 13.4}, "mean_speed_1e5_m_s": 11.8, "ballistic_conductance_1e15_S_m2": {"(0001)": 0.576, "(10-10)": 0.551, "(11-20)": 0.551, "(10-11)": 0.561}}, "r²SCAN with spin–orbit coupling": {"rho_lambda_1e-16_ohm_m2": {"along a": 14.0, "along c": 12.5, "mean": 13.5}, "mean_speed_1e5_m_s": 10.2, "ballistic_conductance_1e15_S_m2": {"(0001)": 0.587, "(10-10)": 0.537, "(11-20)": 0.536, "(10-11)": 0.553}}}, "at_0_K": {"Hall_coefficient_1e-10_m3_C": {"r²SCAN": {"equal_mean_free_paths": {"field along a": 2.12, "field along c": 3.21, "mean": 2.48}, "equal_relaxation_times": {"field along a": 1.58, "field along c": 4.29, "mean": 2.49}}}, "largest_change_of_a_component_with_finer_meshes_and_sheets_in_r²SCAN": {"equal_mean_free_paths": {"1e-10_m3_C": 0.005, "percent_of_the_largest_component": 0.1}, "equal_relaxation_times": {"1e-10_m3_C": 0.003, "percent_of_the_largest_component": 0.1}}}, "copper_calculated_likewise": {"Hall_coefficient_at_295_K_1e-10_m3_C": {"with_the_phonons'_scattering": {"r²SCAN": -0.399, "PBEsol": -0.389, "RPBE": -0.477}, "equal_mean_free_paths": {"r²SCAN": -0.357, "PBEsol": -0.358, "LAK": -0.35, "HSE06": -0.375}, "equal_relaxation_times": {"r²SCAN": -0.452, "PBEsol": -0.453, "LAK": -0.444, "HSE06": -0.472}}, "transverse_magnetoresistance_at_100_T_nm_percent": {"r²SCAN": 0.027, "PBEsol": 0.027, "LAK": 0.027, "HSE06": 0.028}}, "structure_in_r²SCAN": {"conventional_cell": {"lengths_A": [4.2812, 4.2812, 7.5558], "angles_deg": [90.0, 90.0, 120.0]}, "primitive_vectors_A": [[4.2812, 0.0, 0.0], [-2.1406, 3.7077, 0.0], [0.0, 0.0, 7.5558]], "fractional_sites": [["Li", 0.0, 0.0, 0.0], ["Li", 0.0, 0.0, 0.5], ["Cu", 0.3333, 0.6667, 0.5898], ["Cu", 0.6667, 0.3333, 0.0898], ["Cu", 0.6667, 0.3333, 0.4102], ["Cu", 0.3333, 0.6667, 0.9102], ["Sn", 0.3333, 0.6667, 0.25], ["Sn", 0.6667, 0.3333, 0.75]]}, "run_times": ["r²SCAN relaxation of the crystal, with a search for lower electronic states, in our DFT code (8 atoms): 58 s on 32 vCPUs (Intel Xeon).", "r²SCAN Fermi sheets at 295 K, with their orbits in a magnetic field, in our DFT code (8 atoms): 185 s on 16 vCPUs (Intel Xeon).", "r²SCAN Fermi sheets at 0 K, with their orbits in a magnetic field, in our DFT code, 2 runs (8 atoms): 24 to 34 s each on 16 vCPUs (AMD EPYC).", "PBEsol Fermi sheets at 295 K, with their orbits in a magnetic field, in our DFT code (8 atoms): 225 s on 16 vCPUs (Intel Xeon).", "LAK Fermi sheets at 295 K, with their orbits in a magnetic field, in our DFT code (8 atoms): 127 s on 16 vCPUs (AMD EPYC).", "HSE06 Fermi sheets at 295 K, with their orbits in a magnetic field, in our DFT code (8 atoms): 296 s on 16 vCPUs (AMD EPYC 9755).", "r²SCAN with spin–orbit coupling Fermi sheets at 295 K, with their orbits in a magnetic field, in our DFT code, in which at least one calculation stopped for want of memory: 97 s on 16 vCPUs (Intel Xeon).", "r²SCAN with spin–orbit coupling Fermi sheets at 295 K, with their orbits in a magnetic field, in our DFT code (8 atoms): 52 s on 16 vCPUs (AMD EPYC 9755).", "r²SCAN with spin–orbit coupling Fermi sheets at 295 K, for the sum over their triangles, in our DFT code (8 atoms): 38 s on 16 vCPUs (Intel Xeon)."]}